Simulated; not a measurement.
{"molecule": "AsEt", "what": "The cross section and rate for the ionisation of ethylarsenic by electrons, with its polarisability, in the gas", "formula": "C2H5As", "ligands": {"Et": "ethyl"}, "about": "Each species is calculated as one molecule in vacuum, in its lowest form found. Molecules are chosen to fill series, and some have never been made.", "series": ["The ions of MEt, in the gas", "The ions of AsX, in the gas", "The ions of AsHₙEt, in the gas", "The ions of AsEtₙ, in the gas"], "method": {"structure": "The lowest form found of the neutral, a triplet, from starts that the learned potential OrbMol-v2 proposed. It was relaxed in ωB97X-D3(BJ), in PySCF.", "cross_section": "The binary-encounter-Bethe (BEB) model of Kim and Rudd (Phys. Rev. A 50, 3954), a formula with no fitted constant, on the binding and kinetic energies of Hartree–Fock orbitals from PySCF 2.15.1. Those are in def2-TZVP. The level with the largest share (96%) of the orbital that ωB97X-D3(BJ)'s ion lacks is moved to ωB97M-V's vertical ionisation energy, as is any that lies above that, and the others keep Hartree–Fock's energies, which are often too deep. The rates depend strongly on those levels, so they're rougher than the peak. It's the total over all the ions that a collision gives, but leaves out excitation followed by autoionisation. Orbitals of like energies are listed together. Atoms beyond Ne have that basis uncontracted, and SBKJC core potentials, after Huo and Kim (Chem. Phys. Lett. 319, 576). Ionisation from those cores is left out.", "on_G₀W₀'s_levels": "The same sum, on ωB97X-D3(BJ)'s orbitals in that basis, with their binding energies from PySCF's G₀W₀ (density-fitted, by analytic continuation), and with no level moved. Each estimates a band of the photoelectron spectrum, without spin–orbit coupling, though beyond about 20 eV a real band often breaks up into satellites. Levels that DFT puts deeper than 40 eV only keep DFT's energies, and are marked so. A level's make-up is Löwdin's, in the free atoms' orbitals. Each spin has levels of its own, which only roughly stand for the ion's multiplets.", "dipole_and_polarisability": "ωB97M-V without its VV10 term, in PySCF, with all electrons in x2c-TZVPPall and diffuse functions. The polarisability is the electronic part alone, from the dipole in small static fields."}, "checks_against_measurements": ["On 13 measured peak cross sections of main-group molecules (etchants, CO2 and halides of Si, Ga, Ge and Sn), BEB on Hartree–Fock's levels is off by a mean of 1.54 Å² (20.6%), and it misses the limits that were set beforehand (20% in values, 50% in their differences, and 85% of those with the right sign). Its mean signed error is -9.8%, and its largest is 3.71 Å². Its differences between related molecules are 38% off, and 10 of the 11 that are clearly not zero have the right sign. On those 13, BEB on G₀W₀'s levels is off by 22.7%, and misses the limits too. On 7 more (alcohols, oxides of nitrogen and C2H2), which are too few to judge, the two are off by 12.5% and 20.6%, or 16.1% and 19.5% with a rough value for SiMe4.", "The rates, and the cross sections away from the peak, aren't checked.", "On 240 measured photoelectron bands up to 20 eV, of 50 small closed-shell molecules with no metal (matched in order), G₀W₀ is off by a mean of 0.24 eV (1.6%) and at most 1.0 eV, which passes the limit of 3% that was set beforehand. On 58 measured first bands of closed shells, many with heavy atoms, G₀W₀ is off by a mean of 0.15 eV (1.3%) and at most 0.5 eV, which passes the limit of 3% that was set beforehand. Radicals' aren't checked.", "On 16 measured polarisabilities (of hydrides, halides, three metallocenes and OsO4), ωB97M-V is off by a mean of 0.31 Å³ (3.6%), which passes the limit of 6% that was set beforehand, as do its trends. It had no case like this one, so this counts as unchecked."], "vertical_ionisation_energy_eV": {"ωB97M-V": 8.43, "PBE0-D3(BJ)": 8.56, "r²SCAN-D4": 8.66, "B2GP-PLYP-D3(BJ)": 8.5, "CCSD(T)": 8.57}, "Hartree–Fock_orbitals_[binding_eV,kinetic_eV,electrons]": [[9.2, 14.9, 2, "moved to the ionisation energy"], [10.3, 22.3, 1], [10.8, 23.6, 1], [13.7, 27.7, 2], [14.2, 30.6, 2], [15.1, 24.9, 1], [15.7, 25.4, 1], [16.7, 24.0, 2], [17.6, 17.5, 1], [20.7, 20.1, 1], [23.2, 32.2, 1], [23.8, 26.8, 1], [28.1, 33.1, 2], [305.6, 435.9, 4]], "BEB_cross_section_Å²": {"10 eV": 0.482, "12 eV": 1.27, "15 eV": 2.47, "20 eV": 4.69, "30 eV": 7.65, "50 eV": 9.7, "70 eV": 9.86, "100 eV": 9.27, "200 eV": 7.0, "500 eV": 3.95, "1000 eV": 2.36}, "its_peak": {"eV": 63, "Å²": 9.9}, "BEB_rate_coefficient_for_Maxwellian_electrons_m³_per_s": {"kT = 2 eV": {"value": 6.1e-16, "with_the_methods'_highest_and_lowest_ionisation_energies": [5.4e-16, 6.1e-16]}, "kT = 3 eV": {"value": 3.7e-15, "with_the_methods'_highest_and_lowest_ionisation_energies": [3.4e-15, 3.7e-15]}, "kT = 5 eV": {"value": 1.9e-14, "with_the_methods'_highest_and_lowest_ionisation_energies": [1.8e-14, 1.9e-14]}, "kT = 10 eV": {"value": 8.2e-14, "with_the_methods'_highest_and_lowest_ionisation_energies": [7.9e-14, 8.2e-14]}}, "on_G₀W₀'s_levels": {"G₀W₀_levels_[binding_eV,kinetic_eV,electrons,make-up]": [[8.7, 15.1, 2, "95% As 4p"], [10.1, 24.0, 1, "40% As 4p, 36% C 2p"], [10.7, 24.6, 1, "40% As 4p, 39% C 2p"], [13.0, 28.3, 2, "52% C 2p, 44% H 1s"], [13.4, 31.2, 2, "71% C 2p, 22% H 1s"], [14.4, 25.8, 1, "56% C 2p, 26% H 1s"], [14.8, 25.8, 1, "60% C 2p, 26% H 1s"], [15.7, 24.3, 2, "64% C 2p, 30% H 1s"], [16.8, 17.4, 1, "52% As 4s, 35% C 2p"], [18.3, 21.3, 1, "47% As 4s, 24% C 2p"], [20.8, 31.7, 1, "37% C 2s, 31% H 1s"], [21.0, 27.2, 1, "30% C 2s, 25% As 4s"], [24.5, 33.6, 2, "59% C 2s, 28% H 1s"], [279.6, 435.5, 4, "99% C 1s", "DFT's"]], "BEB_cross_section_Å²": {"10 eV": 0.35, "12 eV": 1.12, "15 eV": 2.44, "20 eV": 4.89, "30 eV": 8.12, "50 eV": 10.3, "70 eV": 10.4, "100 eV": 9.79, "200 eV": 7.38, "500 eV": 4.16, "1000 eV": 2.48}, "its_peak": {"eV": 62, "Å²": 10.5}, "BEB_rate_coefficient_for_Maxwellian_electrons_m³_per_s": {"kT = 2 eV": 5.4e-16, "kT = 3 eV": 3.5e-15, "kT = 5 eV": 1.9e-14, "kT = 10 eV": 8.5e-14}, "agreement": "Its first level, at 8.73 eV, is 2% above ωB97M-V's vertical ionisation energy without its spin–orbit shift. Its peak is 6% above that on Hartree–Fock's levels, and its rate at kT = 3 eV is 5% below theirs."}, "in_ωB97M-V": {"dipole_moment_D": 1.15, "mean_polarisability_Å³": 8.78}, "atoms_in_ωB97X-D3(BJ)_Å": "As 0.000 0.000 0.000; C -1.154 0.813 -2.552; C 0.134 0.257 -1.942; H -1.997 0.140 -2.375; H -1.409 1.783 -2.118; H -1.051 0.945 -3.633; H 0.975 0.931 -2.132; H 0.390 -0.708 -2.389", "run_times": ["ωB97X-D3(BJ) relaxations of a neutral species, with its vibrations, and its single points in four functionals and with spin–orbit coupling, and its ions at that structure, its Hartree–Fock orbitals and its dipole in small fields, in PySCF (8 atoms): 429 s on 4 vCPUs (AMD EPYC).", "ωB97X-D3(BJ) single points of a neutral and its cation, with the neutral's Hartree–Fock orbitals and G0W0 levels, in PySCF (8 atoms): 34 s on 4 vCPUs (AMD EPYC)."]}